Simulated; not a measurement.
{"material": "amorphous Sb₁₃Te₄₉S₃₈", "nominal_atomic_percent": {"S": 38.0, "Sb": 13.0, "Te": 49.0}, "how_its_cells_were_made": "A learned potential (a NEP) cooled 6 melts of about 100 atoms (starting temperature 1200 K) at 0.7 K/ps, under 0.3 GPa, and another, PET-MAD, annealed them. VASP, in r²SCAN+rVV10 without spin, then relaxed each glass's atoms and volume at 0 K. The melts were cooled under a load, which was chosen to bring six trial glasses near their measured densities. So fast a quench leaves more disorder than a real glass has, and the composition may really crystallise or unmix.", "cell": "Number 5 of 6. One cell's values scatter about the glass's.", "atoms_in_the_cell": {"S": 37, "Sb": 12, "Te": 48}, "structure": {"method": "A learned potential's quench, last relaxed in r²SCAN+rVV10 by our DFT code.", "cubic_cell_side_angstrom": 14.476, "positions_angstrom": {"S": [[9.65, 0.28, 3.68], [5.96, 0.78, 3.89], [0.4, 8.03, 4.41], [9.49, 6.53, 9.1], [10.06, 14.21, 5.61], [6.04, 8.18, 4.76], [0.18, 7.12, 1.16], [0.64, 12.77, 2.12], [10.79, 2.56, 1.74], [11.78, 12.05, 9.59], [12.97, 9.68, 13.55], [7.55, 11.51, 3.75], [3.14, 9.73, 5.85], [10.11, 9.66, 11.27], [2.59, 1.65, 9.59], [7.98, 12.15, 8.22], [0.84, 13.48, 8.01], [8.46, 3.12, 13.4], [1.19, 12.55, 4.09], [7.66, 4.68, 6.59], [1.84, 10.07, 0.63], [3.01, 6.91, 13.36], [3.21, 12.79, 4.24], [11.44, 13.6, 0.72], [11.08, 5.56, 5.87], [14.3, 5.17, 6.94], [7.8, 1.4, 7.61], [1.92, 4.11, 4.39], [14.47, 3.7, 1.33], [0.33, 14.47, 11.62], [12.67, 2.72, 4.58], [3.42, 6.44, 7.08], [4.55, 14.25, 6.99], [10.86, 3.09, 8.26], [9.46, 10.35, 0.44], [4.73, 3.19, 6.14], [4.31, 14.25, 12.39]], "Sb": [[7.65, 13.83, 6.28], [2.18, 13.75, 10.19], [3.63, 7.54, 4.87], [2.34, 4.17, 6.82], [11.73, 5.41, 8.28], [13.95, 9.48, 1.36], [5.37, 1.85, 8.08], [9.83, 3.4, 6.02], [14.02, 4.89, 4.56], [3.64, 0.83, 4.9], [10.86, 11.16, 13.19], [2.56, 7.82, 1.16]], "Te": [[9.67, 12.62, 2.14], [7.41, 13.75, 0.45], [3.71, 2.52, 11.58], [6.65, 10.07, 6.24], [6.27, 2.18, 1.93], [3.71, 4.98, 10.17], [3.24, 13.45, 14.36], [9.68, 7.59, 12.4], [11.67, 7.32, 2.71], [9.02, 14.06, 11.47], [13.99, 0.76, 4.9], [12.37, 6.68, 12.85], [3.97, 4.88, 14.24], [6.54, 12.8, 10.06], [13.32, 8.85, 9.7], [3.77, 10.21, 11.85], [12.14, 4.38, 0.93], [6.16, 8.54, 8.53], [4.38, 10.89, 9.25], [11.22, 14.34, 9.3], [5.83, 9.55, 0.94], [1.35, 3.3, 13.62], [14.19, 12.31, 12.65], [5.94, 4.78, 2.98], [0.67, 5.32, 11.67], [10.11, 1.22, 14.28], [10.85, 4.66, 11.7], [13.74, 0.78, 7.84], [2.75, 1.33, 1.36], [6.48, 6.38, 14.42], [5.87, 12.22, 2.2], [7.78, 2.08, 11.36], [9.42, 6.61, 1.16], [12.28, 2.3, 12.17], [11.46, 11.72, 7.11], [0.83, 10.65, 10.77], [6.51, 5.15, 10.14], [6.54, 7.42, 11.79], [0.74, 9.39, 6.24], [14.47, 0.66, 1.72], [11.8, 11.44, 3.94], [12.05, 8.93, 7.05], [10.34, 9.17, 4.32], [8.51, 5.45, 3.59], [6.43, 10.55, 12.96], [13.94, 3.41, 10.14], [8.3, 6.94, 7.08], [1.28, 7.83, 8.66]]}}, "density": {"method": "The volume that VASP's r²SCAN+rVV10 gave after the learned potential's quench.", "known_error": "It was about 4% under the measured density in 32 chalcogenide glasses and films.", "g_per_cm3": 4.8}, "thermal_conductivity": {"method": "Calculated by the harmonic theory of Allen and Feldman, in r²SCAN+rVV10 without spin, by our plane-wave PAW DFT code. That relaxed the cell's atoms again at its volume, to 0.003 eV/Å, and found its force constants by perturbation theory, at 300 eV and Γ. They were interpolated to 4×4×4 wavevectors. The long-ranged forces of the Born charges are left out in this cell, where the filled and empty levels at that k-point, which may be a defect's, lie within 0.5 eV, and the levels there are smeared by 0.05 eV. A mode's diffusivity sums its couplings to the others by the heat flux, and we gave that sum's delta function a Gaussian's standard deviation of 0.35 meV, which is four spacings of the lower half of the modes. The modes have Bose–Einstein statistics, and the structure is frozen at every temperature. Anharmonicity, the long free paths of sound waves, any electrons' heat and a film's interfaces are left out.", "known_error": "It usually reads low, and it failed its check on changes. For about 35 chalcogenide glasses and films at room temperature, it gave a median of about 0.75 of the measured value, and 0.6 to 1.15 for eight in ten. Most bulk selenides read about 0.7, as did Ge₂Sb₂Te₅, the best-measured film, while one laboratory's films and two Te-rich glasses mostly read high. It followed the changes among bulk Ge–Ga–Se glasses, but among like tellurides it did worse than assuming none. Other temperatures are unchecked, and many such glasses soften or crystallise below 600 K.", "cautions": ["Some of these results are doubtful; see the notes after them."], "at_300_k_w_per_m_k": 0.162, "along_x_y_and_z_at_300_k_w_per_m_k": [0.18, 0.151, 0.154], "by_temperature_w_per_m_k": {"100 K": 0.147, "150 K": 0.155, "200 K": 0.159, "250 K": 0.161, "300 K": 0.162, "400 K": 0.163, "500 K": 0.163, "600 K": 0.163}, "notes_on_the_results": {"cautions": ["In this cell, some interpolated modes away from Γ are imaginary, and are left out."]}}, "run_times": ["r²SCAN+rVV10 relaxation, perturbation theory and Allen–Feldman sums in our DFT code (97 atoms): 830 s on 16 vCPUs (AMD EPYC)."]}